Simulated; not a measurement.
{"series": "Fluorite oxides with 4 Sc on cation sites and 2 anion vacancies, in a cell of 32 formula units, as a (111) film at 0% strain", "what_changes": "the host", "about": "These values are gathered from the members' own records, and the series may have further members that aren't given here. A pair of members is compared in the methods that have both. The methods disagree on it if two put it in opposite orders, each by more than any stated margin, and it's otherwise too close to tell if one is within that margin. Signs are counted likewise. A percentage is null where the mean size is within the margin. Agreement between methods doesn't show that they're right.", "quantities": [{"quantity": "the monoclinic (P2₁/c) phase's energy over that of the polar phase in the film's named orientation, in meV per formula unit", "methods_and_checks": ["DFT, from structures that the learned potential PET-MAD proposed. Each semilocal functional has its own relaxations, and any other method is a single point on those of r²SCAN+rVV10. A film is a bulk cell, strained from its own composition's stress-free polar phase. This phase takes its lowest orientation on that plane in r²SCAN+rVV10, while the polar one that it's set against isn't turned. The other methods mostly keep that orientation, which needn't be their lowest. The nearest checks against measurements follow, for r²SCAN+rVV10. The tetragonal phase's energy over the monoclinic's at 0 K, against the heats of that change in hot HfO2 and ZrO2: 28% too high on 2 values (mark 30%); the change is 98% off. This missed our marks. Whether the dopants with which one lab found a high remanent polarisation (Y, La, Sr, Ba, Nd, Sm and Er) favour polar over monoclinic HfO2, at 6.25%, more than those with a low one (Al, Ga, In, Mg, Co and Ni): 42 of 42 pairs go the right way. This met our marks. The order within either group wasn't tested. Which way HfO2's phases move with more Y, Sr, Ba, Mg or Ce, against experiment: 5 of 6 go the right way. This met our marks. The wrong one is Mg's."], "members": [{"member": "Hf0.5Zr0.5O2", "r²SCAN": 75.4, "PBEsol": 69.9, "LDA": 83.1, "HSE06": 86.5}, {"member": "HfO2", "note": "No value, as the monoclinic phase relaxed to a structure nearer to the polar phase."}, {"member": "ZrO2", "note": "Its own record lists a doubt. The cell that is listed as the polar phase is strongly distorted, and lies 25% of the way to the tetragonal phase.", "r²SCAN": 72.3, "PBEsol": 68.4, "LDA": 76.7, "HSE06": 76.4}]}, {"quantity": "the tetragonal (P4₂/nmc) phase's energy over that of the polar phase in the film's named orientation, in meV per formula unit", "methods_and_checks": ["DFT, from structures that the learned potential PET-MAD proposed. Each semilocal functional has its own relaxations, and any other method is a single point on those of r²SCAN+rVV10. A film is a bulk cell, strained from its own composition's stress-free polar phase. This phase takes its lowest orientation on that plane in r²SCAN+rVV10, while the polar one that it's set against isn't turned. The other methods mostly keep that orientation, which needn't be their lowest. The nearest checks against measurements follow, for r²SCAN+rVV10. The tetragonal phase's energy over the monoclinic's at 0 K, against the heats of that change in hot HfO2 and ZrO2: 28% too high on 2 values (mark 30%); the change is 98% off. This missed our marks. Whether the dopants with which one lab found a high remanent polarisation (Y, La, Sr, Ba, Nd, Sm and Er) favour polar over monoclinic HfO2, at 6.25%, more than those with a low one (Al, Ga, In, Mg, Co and Ni): 42 of 42 pairs go the right way. This met our marks. The order within either group wasn't tested. Which way HfO2's phases move with more Y, Sr, Ba, Mg or Ce, against experiment: 5 of 6 go the right way. This met our marks. The wrong one is Mg's."], "members": [{"member": "Hf0.5Zr0.5O2", "r²SCAN": 11.7, "PBEsol": 5.5, "LDA": -8.2, "HSE06": 10.0}, {"member": "HfO2", "note": "Its own record lists a doubt. The cell that is listed as tetragonal is so only on average. It has distorted with the cell's own period, and only 62% of the Hf and Zr that could have eight bonds keep them. An undistorted tetragonal phase would lie higher.", "r²SCAN": 17.0, "PBEsol": 11.3, "LDA": 3.6, "HSE06": 12.6}, {"member": "ZrO2", "note": "Its own record lists a doubt. The cell that is listed as the polar phase is strongly distorted, and lies 25% of the way to the tetragonal phase.", "r²SCAN": -3.6, "LDA": -26.3, "HSE06": -2.2}]}, {"quantity": "the best-oriented polar phase's energy over that of the polar phase in the film's named orientation, in meV per formula unit", "methods_and_checks": ["DFT, from structures that the learned potential PET-MAD proposed. Each semilocal functional has its own relaxations, and any other method is a single point on those of r²SCAN+rVV10. A film is a bulk cell, strained from its own composition's stress-free polar phase. This phase takes its lowest orientation on that plane in r²SCAN+rVV10, while the polar one that it's set against isn't turned. The other methods mostly keep that orientation, which needn't be their lowest. The nearest checks against measurements follow, for r²SCAN+rVV10. The tetragonal phase's energy over the monoclinic's at 0 K, against the heats of that change in hot HfO2 and ZrO2: 28% too high on 2 values (mark 30%); the change is 98% off. This missed our marks. Whether the dopants with which one lab found a high remanent polarisation (Y, La, Sr, Ba, Nd, Sm and Er) favour polar over monoclinic HfO2, at 6.25%, more than those with a low one (Al, Ga, In, Mg, Co and Ni): 42 of 42 pairs go the right way. This met our marks. The order within either group wasn't tested. Which way HfO2's phases move with more Y, Sr, Ba, Mg or Ce, against experiment: 5 of 6 go the right way. This met our marks. The wrong one is Mg's."], "members": [{"member": "Hf0.5Zr0.5O2", "r²SCAN+rVV10": 0.0, "r²SCAN": 0.0, "PBEsol": 0.0, "LDA": 0.0, "HSE06": 0.0}, {"member": "HfO2", "r²SCAN+rVV10": 0.0, "r²SCAN": 0.0, "PBEsol": 0.0, "LDA": 0.0, "HSE06": 0.0}, {"member": "ZrO2", "note": "Its own record lists a doubt. The cell that is listed as the polar phase is strongly distorted, and lies 25% of the way to the tetragonal phase. The cell that is listed as the best-oriented polar phase is strongly distorted, and lies 25% of the way to the tetragonal phase.", "r²SCAN+rVV10": 0.0, "r²SCAN": 0.0, "PBEsol": 0.0, "LDA": 0.0, "HSE06": 0.0}], "agreement": {"margin": 2.0, "all methods": {"on_each_member's_sign": {"agree": 0, "disagree": 0, "too_close_to_tell": 3}, "on_each_pair's_order": {"agree": 0, "disagree": 0, "too_close_to_tell": 3}}, "r²SCAN against r²SCAN+rVV10": {"on_each_member's_sign": {"agree": 0, "disagree": 0, "too_close_to_tell": 3}, "on_each_pair's_order": {"agree": 0, "disagree": 0, "too_close_to_tell": 3}, "mean_difference": 0.0, "mean_absolute_difference_as_percent_of_the_mean_size": null, "mean_absolute_difference_in_changes_between_members_as_percent_of_their_mean_size": null}, "PBEsol against r²SCAN+rVV10": {"on_each_member's_sign": {"agree": 0, "disagree": 0, "too_close_to_tell": 3}, "on_each_pair's_order": {"agree": 0, "disagree": 0, "too_close_to_tell": 3}, "mean_difference": 0.0, "mean_absolute_difference_as_percent_of_the_mean_size": null, "mean_absolute_difference_in_changes_between_members_as_percent_of_their_mean_size": null}, "LDA against r²SCAN+rVV10": {"on_each_member's_sign": {"agree": 0, "disagree": 0, "too_close_to_tell": 3}, "on_each_pair's_order": {"agree": 0, "disagree": 0, "too_close_to_tell": 3}, "mean_difference": 0.0, "mean_absolute_difference_as_percent_of_the_mean_size": null, "mean_absolute_difference_in_changes_between_members_as_percent_of_their_mean_size": null}, "HSE06 against r²SCAN+rVV10": {"on_each_member's_sign": {"agree": 0, "disagree": 0, "too_close_to_tell": 3}, "on_each_pair's_order": {"agree": 0, "disagree": 0, "too_close_to_tell": 3}, "mean_difference": 0.0, "mean_absolute_difference_as_percent_of_the_mean_size": null, "mean_absolute_difference_in_changes_between_members_as_percent_of_their_mean_size": null}}}, {"quantity": "the polar phase's gap, in eV", "methods_and_checks": ["DFT, from structures that the learned potential PET-MAD proposed. Each semilocal functional has its own relaxations, and any other method is a single point on those of r²SCAN+rVV10. A film is a bulk cell, strained from its own composition's stress-free polar phase. The gap counts a defect's level. The nearest checks against measurements follow. The HSE06 gap, against a film of Hf0.5Zr0.5O2: 6% too high on 1 value (mark 10%). This met our marks."], "members": [{"member": "Hf0.5Zr0.5O2", "r²SCAN+rVV10": 4.1, "r²SCAN": 4.11, "PBEsol": 3.64, "LDA": 3.68, "HSE06": 5.24}, {"member": "HfO2", "r²SCAN+rVV10": 4.3, "r²SCAN": 4.36, "PBEsol": 3.81, "LDA": 3.79, "HSE06": 5.41}, {"member": "ZrO2", "note": "Its own record lists a doubt. The cell that is listed as the polar phase is strongly distorted, and lies 25% of the way to the tetragonal phase.", "r²SCAN+rVV10": 4.06, "r²SCAN": 4.08, "PBEsol": 3.6, "LDA": 3.67, "HSE06": 5.19}], "agreement": {"margin": 0.03, "all methods": {"on_each_member's_sign": {"agree": 3, "disagree": 0}, "on_each_pair's_order": {"agree": 2, "disagree": 0, "too_close_to_tell": 1}}, "r²SCAN against r²SCAN+rVV10": {"on_each_member's_sign": {"agree": 3, "disagree": 0}, "on_each_pair's_order": {"agree": 2, "disagree": 0, "too_close_to_tell": 1}, "mean_difference": 0.03, "mean_absolute_difference_as_percent_of_the_mean_size": 0.7, "mean_absolute_difference_in_changes_between_members_as_percent_of_their_mean_size": 20.8}, "PBEsol against r²SCAN+rVV10": {"on_each_member's_sign": {"agree": 3, "disagree": 0}, "on_each_pair's_order": {"agree": 3, "disagree": 0}, "mean_difference": -0.47, "mean_absolute_difference_as_percent_of_the_mean_size": 11.3, "mean_absolute_difference_in_changes_between_members_as_percent_of_their_mean_size": 12.5}, "LDA against r²SCAN+rVV10": {"on_each_member's_sign": {"agree": 3, "disagree": 0}, "on_each_pair's_order": {"agree": 2, "disagree": 0, "too_close_to_tell": 1}, "mean_difference": -0.44, "mean_absolute_difference_as_percent_of_the_mean_size": 10.6, "mean_absolute_difference_in_changes_between_members_as_percent_of_their_mean_size": 50.0}, "HSE06 against r²SCAN+rVV10": {"on_each_member's_sign": {"agree": 3, "disagree": 0}, "on_each_pair's_order": {"agree": 3, "disagree": 0}, "mean_difference": 1.13, "mean_absolute_difference_as_percent_of_the_mean_size": 27.1, "mean_absolute_difference_in_changes_between_members_as_percent_of_their_mean_size": 12.5}}}, {"quantity": "the barrier to uniform reversal by the tetragonal structure, in meV per formula unit", "methods_and_checks": ["DFT, from structures that the learned potential PET-MAD proposed. Each semilocal functional has its own relaxations, and any other method is a single point on those of r²SCAN+rVV10. A film is a bulk cell, strained from its own composition's stress-free polar phase. A barrier is its top over the starting state, so it leaves out the larger climb from any lower structure on the way. Barriers have no measured values. The nearest checks against measurements follow, for r²SCAN+rVV10. The steepest slope of a uniform reversal's energy against its polarisation, on the route where it's least, against the coercive fields along c of (111) HfO2 films with Ce, Y or Zr: 7.7 times as large on 5 values (mark 50%). This missed our marks. Films switch by nuclei and moving walls."], "members": [{"member": "Hf0.5Zr0.5O2", "r²SCAN+rVV10": 26.4, "r²SCAN": 27.7, "PBEsol": 24.7, "LDA": 19.1, "HSE06": 26.1}, {"member": "HfO2", "r²SCAN+rVV10": 51.0, "r²SCAN": 53.1, "PBEsol": 48.7, "LDA": 45.0, "HSE06": 47.6}, {"member": "ZrO2", "note": "Its own record lists a doubt. The cell that is listed as the polar phase is strongly distorted, and lies 25% of the way to the tetragonal phase. In LDA, the reversed state of the route by the tetragonal structure relaxed to a structure nearer to the tetragonal phase.", "r²SCAN": 12.3, "HSE06": 12.1}]}, {"quantity": "the barrier to uniform reversal across the cation planes, in meV per formula unit", "methods_and_checks": ["DFT, from structures that the learned potential PET-MAD proposed. Each semilocal functional has its own relaxations, and any other method is a single point on those of r²SCAN+rVV10. A film is a bulk cell, strained from its own composition's stress-free polar phase. A barrier is its top over the starting state, so it leaves out the larger climb from any lower structure on the way. Barriers have no measured values. The nearest checks against measurements follow, for r²SCAN+rVV10. The steepest slope of a uniform reversal's energy against its polarisation, on the route where it's least, against the coercive fields along c of (111) HfO2 films with Ce, Y or Zr: 7.7 times as large on 5 values (mark 50%). This missed our marks. Films switch by nuclei and moving walls."], "members": [{"member": "Hf0.5Zr0.5O2", "r²SCAN+rVV10": 178.4, "r²SCAN": 184.6, "PBEsol": 174.9, "LDA": 180.6, "HSE06": 200.9}, {"member": "HfO2", "r²SCAN+rVV10": 159.7, "r²SCAN": 167.5, "PBEsol": 156.6, "LDA": 158.5, "HSE06": 184.2}, {"member": "ZrO2", "note": "Its own record lists a doubt. The cell that is listed as the polar phase is strongly distorted, and lies 25% of the way to the tetragonal phase. In LDA, the reversed state of the route across the cation planes relaxed to a structure nearer to the tetragonal phase.", "r²SCAN": 172.6, "PBEsol": 164.2, "HSE06": 189.3}]}, {"quantity": "the barrier on the lowest free path found, in meV per formula unit", "methods_and_checks": ["DFT, from structures that the learned potential PET-MAD proposed. Each semilocal functional has its own relaxations, and any other method is a single point on those of r²SCAN+rVV10. A film is a bulk cell, strained from its own composition's stress-free polar phase. A barrier is its top over the starting state, so it leaves out the larger climb from any lower structure on the way. On a free path the rows of atoms needn't reverse in step, so its barrier depends on the cell's size. The main method is r²SCAN+rVV10. The other methods have only the saddle that is highest in the main one. Barriers have no measured values. The nearest checks against measurements follow, for r²SCAN+rVV10. The steepest slope of a uniform reversal's energy against its polarisation, on the route where it's least, against the coercive fields along c of (111) HfO2 films with Ce, Y or Zr: 7.7 times as large on 5 values (mark 50%). This missed our marks. Films switch by nuclei and moving walls."], "members": [{"member": "Hf0.5Zr0.5O2", "r²SCAN+rVV10": 21.7, "r²SCAN": 23.6, "PBEsol": 19.9, "LDA": 16.4, "HSE06": 21.8}, {"member": "HfO2", "r²SCAN+rVV10": 34.1, "r²SCAN": 37.4, "PBEsol": 31.9, "LDA": 23.7, "HSE06": 34.4}, {"member": "ZrO2", "note": "Its own record lists a doubt. The cell that is listed as the polar phase is strongly distorted, and lies 25% of the way to the tetragonal phase.", "r²SCAN": 10.7, "PBEsol": 8.5, "LDA": 4.9}]}, {"quantity": "the polarisation that reverses by the tetragonal structure, in μC/cm²", "methods_and_checks": ["DFT, from structures that the learned potential PET-MAD proposed. Each semilocal functional has its own relaxations, and any other method is a single point on those of r²SCAN+rVV10. A film is a bulk cell, strained from its own composition's stress-free polar phase. The nearest checks against measurements follow, for r²SCAN+rVV10. The polarisation by the tetragonal route, against spontaneous ones inferred from Y-doped HfO2 films: 12% off on 3 values (mark 20%). This met our marks. That polarisation, against √3 times the remanent one of (111) HfO2 films with Ce, Y or Zr: 2.1 times as large on 5 values (mark 20%); the changes are 46% off; 2 of 2 go the right way. This missed our marks. A remanent value counts only the part of a film that is polar and switches."], "members": [{"member": "Hf0.5Zr0.5O2", "r²SCAN+rVV10": 41.6, "r²SCAN": 40.6, "PBEsol": 42.3, "LDA": 41.5}, {"member": "HfO2", "r²SCAN+rVV10": 43.1, "r²SCAN": 42.1, "PBEsol": 43.8, "LDA": 45.6}, {"member": "ZrO2", "note": "Its own record lists a doubt. The cell that is listed as the polar phase is strongly distorted, and lies 25% of the way to the tetragonal phase. In LDA, the reversed state of the route by the tetragonal structure relaxed to a structure nearer to the tetragonal phase.", "r²SCAN": 39.0, "PBEsol": 40.9}]}, {"quantity": "the polarisation that reverses across the cation planes, in μC/cm²", "methods_and_checks": ["DFT, from structures that the learned potential PET-MAD proposed. Each semilocal functional has its own relaxations, and any other method is a single point on those of r²SCAN+rVV10. A film is a bulk cell, strained from its own composition's stress-free polar phase. The nearest checks against measurements follow, for r²SCAN+rVV10. The polarisation by the tetragonal route, against spontaneous ones inferred from Y-doped HfO2 films: 12% off on 3 values (mark 20%). This met our marks. That polarisation, against √3 times the remanent one of (111) HfO2 films with Ce, Y or Zr: 2.1 times as large on 5 values (mark 20%); the changes are 46% off; 2 of 2 go the right way. This missed our marks. A remanent value counts only the part of a film that is polar and switches."], "members": [{"member": "Hf0.5Zr0.5O2", "r²SCAN+rVV10": 73.0, "r²SCAN": 73.3, "PBEsol": 72.6, "LDA": 75.6}, {"member": "HfO2", "r²SCAN+rVV10": 70.3, "r²SCAN": 70.7, "PBEsol": 69.7, "LDA": 70.0}, {"member": "ZrO2", "note": "Its own record lists a doubt. The cell that is listed as the polar phase is strongly distorted, and lies 25% of the way to the tetragonal phase. In LDA, the reversed state of the route across the cation planes relaxed to a structure nearer to the tetragonal phase.", "PBEsol": 74.3}]}]}